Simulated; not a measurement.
{"formula": "Rb3Sr2PtO6", "space_group": "C2/m", "property": "relaxed structure and formation energy", "method": {"name": "r²SCAN", "program": "our DFT code", "known_error": "On oxides and halides in our tests, it missed measured formation enthalpies by 0.07 eV per atom and volumes by 1% on average. Its competing phases and elements may have used any of our builds. Put on one zero, their energies agreed within 0.13 meV per atom in nine of ten, but about one magnetic run in fifty ended in another state."}, "notes": ["A learned potential took the relaxation's first steps, and DFT finished it. No distortion of lower symmetry was looked for, except any that an order of spins or orbitals brings, so the crystal may be unstable against one.", "The values with spin–orbit coupling rest on a further run, with no atom moved and the spins started along c. All the others leave it out. In our tests on six compounds, our DFT code and VASP differed by 0.01 eV per atom on average in the coupling's effect on the formation energy.", "The hull is built from a list of measured and predicted phases of these elements, in the same method. Most of those were relaxed by a learned potential and then loosely by DFT, which in a few left the potential's cell as it was.", "In our tests the cohesive energies of 22 transition metals missed by 0.4 eV per atom on average, and a compound carries its elements' errors in proportion.", "A label such as Rb1 counts that element's sites, in the structure's order.", "The formation energy is relative to bcc Rb, fcc Sr (ferromagnetic in r²SCAN, unlike the real metal; the moments lower that metal by about 8 meV per Sr atom), fcc Pt and O₂ molecules.", "Our list of phases has no other structure of this formula, so none was compared.", "Its gap is called direct or indirect in the zone of the magnetic cell, which is twice as large as the crystal's primitive cell and folds its bands.", "The magnetic orders were compared without spin–orbit coupling, which is strong on Pt, and can change which is lowest.", "r²SCAN can choose the wrong magnetic order, or give one to a crystal that really has none."], "caution": "Some of these results are doubtful; see the notes after them.", "structure": {"cell": {"a": 6.147, "b": 10.549, "c": 6.719, "beta": 108.33}, "sites": [["Rb", "2a", 0, 0, 0], ["Rb", "4g", 0, 0.3332, 0], ["Sr", "4h", 0, 0.1663, 0.5], ["Pt", "2d", 0, 0.5, 0.5], ["O", "4i", 0.2793, 0, 0.6836], ["O", "8j", 0.1981, 0.3625, 0.6792]], "relaxed_in": "r²SCAN", "before_relaxation": {"source": "a calculated one from the Alexandria database", "space_group": "C2/m", "cell": {"a": 6.202, "b": 10.73, "c": 6.767, "beta": 107.77}, "sites": [["Rb", "2a", 0, 0, 0], ["Rb", "4g", 0, 0.3351, 0], ["Sr", "4h", 0, 0.1667, 0.5], ["Pt", "2d", 0, 0.5, 0.5], ["O", "4i", 0.2808, 0, 0.6819], ["O", "8j", 0.1999, 0.3607, 0.6803]]}}, "values": {"formation_energy_eV_per_atom": -1.734, "energy_above_hull_meV_per_atom": 62, "cohesive_energy_eV_per_atom": 4.11, "band_gap_eV": 0.16, "gap_is_direct": false, "least_direct_gap_eV": 0.17, "density_g_per_cm3": 5.8, "volume_Å3_per_atom": 17.23, "magnetic_order": "antiferromagnetic", "kind_of_order_is_decided_in_this_method": true, "net_moment_μB_per_formula_unit": 0.0, "formation_energy_with_spin_orbit_eV_per_atom": -1.752, "band_gap_with_spin_orbit_eV": 0.18, "dimensions_of_bonding": 3, "is_polar": false, "nearest_neighbours_Å": {"Pt–O": 2.03, "Sr–O": 2.49, "Rb–O": 2.76}, "neighbours": {"Rb1": "6 O (4 at 2.77 and 2 at 3.12 Å)", "Rb2": "6 O (2 at 2.76, 2 at 2.81 and 2 at 3.14 Å)", "Sr": "6 O (2 at 2.49, 2 at 2.51 and 2 at 2.53 Å)", "Pt": "6 O (4 at 2.03 and 2 at 2.10 Å) [PtO₆ octahedron]", "O1": "1 Pt at 2.10 Å, 2 Sr at 2.49 Å and 3 Rb (2 at 2.76 and 1 at 3.12 Å)", "O2": "1 Pt at 2.03 Å, 2 Sr at 2.51 and 2.53 Å and 3 Rb (1 at 2.77, 1 at 2.81 and 1 at 3.14 Å)"}, "shortest_distances_of_other_pairs_Å": {"Sr–Sr": 3.51, "Rb–Rb": 3.51, "Sr–Pt": 3.52, "Rb–Sr": 3.77, "Rb–Pt": 3.77}, "lowest_mixture_of_other_formulas": [{"formula": "Rb3PtO4", "space_group": "I4/mmm", "share_of_atoms": 0.667, "formation_energy_eV_per_atom": -1.207, "structure_is_from": "OQMD"}, {"formula": "SrO", "space_group": "Fm-3m", "share_of_atoms": 0.333, "formation_energy_eV_per_atom": -2.976, "structure_is_from": "the Materials Project"}], "energy_above_that_mixture_meV_per_atom": 62}, "notes_on_the_results": {"notes": ["Through its 6 O, Sr shares edges with 3 Sr and 3 Pt. Through its 6 O, Pt shares edges with 6 Sr. That count leaves out Rb.", "Spin–orbit coupling changes the gap by at most a third, and on average narrows the direct gaps by under a third of the least one, so the bands are taken not to be inverted by it.", "Without a U, the gap in r²SCAN of a compound with moments on an open d shell can be several times too narrow.", "Spin–orbit coupling takes its largest spin moment from 0.35 to 0.16 μB."]}, "run_times": {"relaxation_and_ground_state": ["The learned potential PET-MAD, first guess at the structure, which DFT may not use (12 atoms): 11 s on 4 vCPUs (AMD EPYC).", "Our DFT code, r²SCAN single point, 2 runs (12 atoms): 13 s (160 k-points, light settings) and 18 s (45 k-points, spin-polarised) on 4 vCPUs (Intel Xeon).", "Our DFT code, r²SCAN single point, 14 runs (spin-polarised): from 5 s (12 atoms, 160 k-points, light settings) to 51 s (24 atoms, 256 k-points) on 16 vCPUs, summing to 4.7 min.", "Our DFT code, r²SCAN relaxation, 3 runs (spin-polarised): from 17 s (24 atoms, 50 k-points, 5 steps) to 34 s (12 atoms, 192 k-points, 6 steps) on 16 vCPUs (Intel Xeon), summing to 78 s.", "Our DFT code, r²SCAN single point with band energies, 4 runs (24 atoms, spin-polarised): from 6 s (32 k-points, bands at 13 k-points) to 2.0 min (256 k-points, bands at 108 k-points) on 16 vCPUs, summing to 3.7 min.", "Our DFT code, r²SCAN+SOC single point with band energies, 2 runs (24 atoms, 32 k-points): 33 s (with a search for the band edges over many further k-points) and 88 s (bands at 13 k-points) on 16 vCPUs.", "Together these used 3.2 vCPU-hours."]}}